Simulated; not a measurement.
{"what": "Decomposition of Ir(EtCp)(cod) in the gas", "formula": "IrC15H21", "abbreviations": {"EtCp": "ethylcyclopentadienyl, C7H9", "cod": "1,5-cyclooctadiene, C8H12"}, "about": "The first step by which one uncharged molecule falls into two, in the gas, which competes with atomic layer deposition. Routes of several steps, chains of radicals, reactions between molecules and those on surfaces weren't searched, and any of them can be far faster. The molecule is a precursor, a co-reactant or a possible by-product of a cycle that deposits a conductor, and may never have been made. Formulas show which atoms are joined, and no multiple bonds.", "method": {"program": "The DFT code, in Gaussian basis sets, with all electrons and scalar relativity (X2C), but for the values that are marked as in plane waves.", "search": "The learned potential OrbMol-v2 searched each species' shapes, conformers and spins. It also ranked the breaking of every bond outside a ring, and the usual eliminations, in which an atom or group moves through a ring of up to six to another that then leaves. It sought the saddles of up to six with low products. DFT followed the loss of each ligand from a metal, and what the potential found likeliest of the rest. Retro-ene steps, those that break two bonds of a ring, and most within one alkyl group weren't searched.", "structures": "The lowest few forms of each low spin, and the saddles, were relaxed in PBE0-D3(BJ), which also gave the harmonic vibrations. That used x2c-TZVPPall on C and H, and the energies' basis on other atoms.", "energies": "Single points on those structures, each with a search for lower electronic states, in x2c-TZVPPall (quadruple zeta from K on) with added diffuse functions, and with no counterpoise correction. Open shells are unrestricted, and so is a singlet where that lowers it. Each species has the spin that is lowest in ωB97M-V, which is the main method, and a saddle has the molecule's. ωB97M(2) is a double hybrid, which can fail badly for a partly filled d shell.", "CCSD(T)": "On restricted Hartree–Fock orbitals, in x2c-TZVPPall, plus MP2's change on going to x2c-QZVPPall with added diffuse functions. Hf to Hg instead have cc-pwCVTZ-PP and cc-pwCVQZ-PP, with core potentials. The valence is correlated, with any shells just under it. It isn't extrapolated to a complete basis.", "plane_waves": "Four functionals that are used on metals' surfaces are shown for comparison, and enter no rate. They are PAW single points on the same structures and spins, with 10 Å or more between periodic images, and cutoffs centred on 510 or 570 eV. RPBE has no dispersion, and optB88-vdW is close kin to rev-vdW-DF2, so their agreement shows little.", "thermal_terms": "An ideal gas of rigid rotors with unscaled harmonic vibrations, in one conformer. The entropy of modes under about 100 cm⁻¹ is damped by Grimme's formula. All the methods share these terms, and the spin–orbit shift.", "charges_and_bond_orders": "Intrinsic charges come from the DFT code's own form of intrinsic atomic orbitals, and bond orders are Wiberg–Mayer indices in similar orbitals.", "rates": "A channel with a saddle has transition-state theory's rate, with no tunnelling. One without is a rough ceiling, as no path was calculated: the equilibrium constant, times the rate at which its products would rejoin at every collision of hard spheres 5 Å across. That ceiling and kT/h cap every channel. A barrier to rejoining, a change of spin or the need to line up can make the real rate lower by powers of ten. Each is then slowed to 100 Pa of N2 by Lindemann and Hinshelwood's formula, with strong collisions and harmonic states. They're forward rates alone, and an error of 10 kJ/mol changes one 8-fold at 300 °C. The shared entropies' error can be tenfold too, and isn't in the spread."}, "check_against_measurements": "On 36 measured main-group bond enthalpies (nearly all to H, halogens or alkyls, and none of them to Ga or In), ωB97M-V is off by a mean of 10 kJ/mol (3.1%), and passes the marks that were set beforehand. A check on 9 measured activation energies (of β-hydride elimination from alkyls of B, Al and Ga, and of the decay of SiH4, Si2H6 and GeH4) missed its marks, as only 5 gave a saddle in PBE0. With ωB97M-V added for such saddles, 9 of the same cases give one, and ωB97M-V is off by a mean of 10 kJ/mol (6.3%), and most on Si2H6, whose saddle lies under its products. Its changes between like molecules are 83% off, and too few are clear for a verdict. On 25 measured binding enthalpies of neutral ligands (mostly CO on transition metals, and amines and ethers on group 13), ωB97M-V is off by a mean of 13 kJ/mol (12%), and misses the marks that were set beforehand. On 30 measured transition metals' bond enthalpies (nearly all to F, Cl or methyl, and none of them to Zr or Hf), ωB97M-V is off by a mean of 18 kJ/mol (4.8%), and passes the marks that were set beforehand. Those had too few cases like this molecule's fastest channel to check it. Against 5 measured rates of silanes' and aluminium alkyls' eliminations at high pressure, the rates were off by a mean factor of 18.1 in ωB97M-V, 19.8 in PBE0-D3(BJ) and 86.0 in r²SCAN-D4. As free-energy barriers, in ωB97M-V, 8 differences between them of over 0.2 eV (0.68 on average) were 29% off, and 100% had the right sign. So ωB97M-V missed our pass mark (tenfold, with differences under 50% off and 85% right in sign). No transition metal's rate was checked, nor the slowing at low pressure.", "searched": {"starts_of_the_molecule": 50, "channels_ranked_by_the_learned_potential": 20, "saddles_sought": 2, "saddles_that_it_found": 2}, "doubts": ["A cyclic diene can pass its hydrogens to the metal and on to another ligand, or lose them as H2, in several steps, which the total lacks.", "Some of these results are doubtful; see the notes after them."], "channels": [{"reaction": "Ir(EtCp)(cod) → Ir(cyclo[C(CH2)CHCHCHCH])(cod) + CH3", "how": "a covalent bond breaks", "products_less_the_molecule": {"enthalpy_at_298_K_kJ_per_mol": {"ωB97M-V": 342.1, "PBE0-D3(BJ)": 327.0, "r²SCAN-D4": 295.5, "ωB97M(2)": 344.8}, "agreement": "They agree on its sign, and span 49 kJ/mol, or 14% of ωB97M-V's.", "the_same_in_plane_waves": {"rev-vdW-DF2": 316.5, "r²SCAN+rVV10": 297.4, "optB88-vdW": 309.0, "RPBE": 277.0}, "spin–orbit_shift_within_those_kJ_per_mol (self-consistent two-component PBE0's)": -0.2, "PBE0-D3(BJ)_entropy_at_298_K_and_1_bar_J_per_mol_K": 172}, "ceiling_on_the_forward_rate_at_300_°C": {"log10_per_s_in_100_Pa_of_N2": {"ωB97M-V": -12.0, "PBE0-D3(BJ)": -10.6, "r²SCAN-D4": -7.7, "ωB97M(2)": -12.2}, "in_ωB97M-V": {"at_high_pressure": {"log10_per_s": -12.0, "Arrhenius_energy_kJ_per_mol": 345, "log10_of_the_prefactor_per_s": 19.5}, "log10_of_the_share_of_10_Pa_of_this_reactant_that_this_step_alone_would_split_at_equilibrium": -9.0}}}, {"reaction": "Ir(EtCp)(cod) → IrH(cod) + cyclo[C(CHCH3)CHCHCHCH]", "how": "H moves from C to Ir through a ring of 5 atoms, and the bond between that Ir and C breaks", "products_less_the_molecule": {"enthalpy_at_298_K_kJ_per_mol": {"ωB97M-V": 359.1, "PBE0-D3(BJ)": 351.5, "r²SCAN-D4": 328.1, "ωB97M(2)": 381.4, "CCSD(T)": 350.8}, "agreement": "They agree on its sign, and span 53 kJ/mol, or 15% of ωB97M-V's.", "the_same_in_plane_waves": {"rev-vdW-DF2": 309.7, "r²SCAN+rVV10": 334.0, "optB88-vdW": 297.3, "RPBE": 239.3}, "spin–orbit_shift_within_those_kJ_per_mol (self-consistent two-component PBE0's)": -2.5, "PBE0-D3(BJ)_entropy_at_298_K_and_1_bar_J_per_mol_K": 209}, "saddle": {"notes": "It's the lowest of 24 tries with the learned potential, refined in PBE0-D3(BJ). It was followed downhill to both sides in PBE0-D3(BJ). In ωB97M-V's enthalpy it lies below the separate products.", "over_the_molecule": {"enthalpy_at_298_K_kJ_per_mol": {"ωB97M-V": 336.4, "PBE0-D3(BJ)": 309.7, "r²SCAN-D4": 296.8, "ωB97M(2)": 328.9, "CCSD(T)": 325.8}, "agreement": "They agree on its sign, and span 40 kJ/mol, or 12% of ωB97M-V's.", "the_same_in_plane_waves": {"rev-vdW-DF2": 280.8, "r²SCAN+rVV10": 296.9, "optB88-vdW": 288.7, "RPBE": 282.5}, "spin–orbit_shift_within_those_kJ_per_mol (self-consistent two-component PBE0's)": -0.4, "PBE0-D3(BJ)_entropy_at_298_K_and_1_bar_J_per_mol_K": 6}, "in_PBE0-D3(BJ)": {"imaginary_wavenumber_cm⁻¹": 1663, "breaking": [{"bond": "C–H", "length_Å": 1.725, "PBE0_order": 0.13}, {"bond": "Ir–C", "length_Å": 2.157, "PBE0_order": 0.41}], "forming": [{"bond": "Ir–H", "length_Å": 1.787, "PBE0_order": 0.37}], "atoms_Å": "Ir 0.000 0.000 0.000; C 2.574 2.903 1.499; H 3.352 3.566 1.120; H 1.611 3.347 1.203; H 2.609 2.959 2.597; C 2.754 1.521 0.970; H 3.658 1.239 0.449; H 1.367 1.151 0.014; C 1.850 0.503 1.328; C 0.584 0.661 2.047; H 0.260 1.576 2.514; C -0.081 -0.607 2.152; H -0.995 -0.791 2.694; C 0.669 -1.565 1.440; H 0.442 -2.613 1.339; C 1.783 -0.880 0.834; H 2.558 -1.346 0.245; C -2.066 0.355 -0.476; H -2.676 0.186 0.406; C -1.333 1.575 -0.501; H -1.473 2.237 0.348; C -0.937 2.289 -1.771; H -0.239 3.083 -1.493; H -1.807 2.786 -2.219; C -0.255 1.355 -2.768; H 0.463 1.918 -3.367; H -0.976 0.944 -3.478; C 0.467 0.219 -2.062; H 1.542 0.208 -2.213; C -0.142 -1.055 -1.823; H 0.531 -1.909 -1.829; C -1.560 -1.394 -2.219; H -1.807 -2.353 -1.758; H -1.636 -1.548 -3.304; C -2.553 -0.341 -1.735; H -2.743 0.403 -2.512; H -3.518 -0.809 -1.533"}}, "forward_rate_at_300_°C": {"log10_per_s_in_100_Pa_of_N2": {"ωB97M-V": -17.2, "PBE0-D3(BJ)": -14.8, "r²SCAN-D4": -13.6, "ωB97M(2)": -16.5, "CCSD(T)": -16.2}, "in_ωB97M-V": {"at_high_pressure": {"log10_per_s": -17.2, "Arrhenius_energy_kJ_per_mol": 343, "log10_of_the_prefactor_per_s": 14.1}, "log10_of_the_share_of_10_Pa_of_this_reactant_that_this_step_alone_would_split_at_equilibrium": -8.7}}}, {"reaction": "Ir(EtCp)(cod) → Ir(EtCp) + cod", "how": "a ligand leaves the metal", "products_less_the_molecule": {"enthalpy_at_298_K_kJ_per_mol": {"ωB97M-V": 489.3, "PBE0-D3(BJ)": 501.1, "r²SCAN-D4": 491.8, "ωB97M(2)": 534.0, "CCSD(T)": 506.7}, "agreement": "They agree on its sign, and span 45 kJ/mol, or 9% of ωB97M-V's.", "the_same_in_plane_waves": {"rev-vdW-DF2": 492.0, "r²SCAN+rVV10": 497.5, "optB88-vdW": 476.4, "RPBE": 398.9}, "spin–orbit_shift_within_those_kJ_per_mol (self-consistent two-component PBE0's)": -12.7, "PBE0-D3(BJ)_entropy_at_298_K_and_1_bar_J_per_mol_K": 242}, "spin": "Reaching the products' lowest spins needs a change of spin, whose crossing wasn't calculated.", "ceiling_on_the_forward_rate_at_300_°C": {"log10_per_s_in_100_Pa_of_N2": {"ωB97M-V": -22.2, "PBE0-D3(BJ)": -23.3, "r²SCAN-D4": -22.5, "ωB97M(2)": -26.3, "CCSD(T)": -23.8}, "in_ωB97M-V": {"at_high_pressure": {"log10_per_s": -22.2, "Arrhenius_energy_kJ_per_mol": 488, "log10_of_the_prefactor_per_s": 22.2}, "log10_of_the_share_of_10_Pa_of_this_reactant_that_this_step_alone_would_split_at_equilibrium": -13.9}}}, {"reaction": "Ir(EtCp)(cod) → Ir(cod) + EtCp", "how": "a ligand leaves the metal", "products_less_the_molecule": {"enthalpy_at_298_K_kJ_per_mol": {"ωB97M-V": 481.6, "PBE0-D3(BJ)": 465.8, "r²SCAN-D4": 447.7, "ωB97M(2)": 516.9, "CCSD(T)": 486.1}, "agreement": "They agree on its sign, and span 69 kJ/mol, or 14% of ωB97M-V's.", "the_same_in_plane_waves": {"rev-vdW-DF2": 438.4, "r²SCAN+rVV10": 451.3, "optB88-vdW": 425.3, "RPBE": 358.9}, "spin–orbit_shift_within_those_kJ_per_mol (self-consistent two-component PBE0's)": -5.2, "PBE0-D3(BJ)_entropy_at_298_K_and_1_bar_J_per_mol_K": 222}, "ceiling_on_the_forward_rate_at_300_°C": {"log10_per_s_in_100_Pa_of_N2": {"ωB97M-V": -22.4, "PBE0-D3(BJ)": -21.0, "r²SCAN-D4": -19.3, "ωB97M(2)": -25.6, "CCSD(T)": -22.8}, "in_ωB97M-V": {"at_high_pressure": {"log10_per_s": -22.4, "Arrhenius_energy_kJ_per_mol": 483, "log10_of_the_prefactor_per_s": 21.6}, "log10_of_the_share_of_10_Pa_of_this_reactant_that_this_step_alone_would_split_at_equilibrium": -14.0}}}], "these_channels_together": {"conditions": "10 Pa of the vapour in 100 Pa of N2. In ωB97M-V at 300 °C the fastest is Ir(EtCp)(cod) → Ir(cyclo[C(CH2)CHCHCHCH])(cod) + CH3, which has only a ceiling. It's for single molecules, with no oligomer counted.", "fastest_of_them_at_300_°C": "the same in every method", "log10_of_the_ceiling_on_the_forward_rate_per_s": {"100 °C": {"ωB97M-V": -28.8, "PBE0-D3(BJ)": -26.7, "r²SCAN-D4": -22.2, "ωB97M(2)": -29.2}, "200 °C": {"ωB97M-V": -18.6, "PBE0-D3(BJ)": -16.9, "r²SCAN-D4": -13.5, "ωB97M(2)": -18.9}, "300 °C": {"ωB97M-V": -12.0, "PBE0-D3(BJ)": -10.6, "r²SCAN-D4": -7.7, "ωB97M(2)": -12.2}, "400 °C": {"ωB97M-V": -7.3, "PBE0-D3(BJ)": -6.1, "r²SCAN-D4": -3.7, "ωB97M(2)": -7.5}}, "spread_across_methods_in_powers_of_ten": {"100 °C": 6.9, "200 °C": 5.4, "300 °C": 4.5, "400 °C": 3.8}, "°C_at_which_the_ceiling_on_the_forward_rate_reaches_0.01_per_s": {"ωB97M-V": 565, "PBE0-D3(BJ)": 530, "r²SCAN-D4": 450, "ωB97M(2)": 570}, "°C_at_which_Ir(EtCp)(cod) → Ir(cyclo[C(CH2)CHCHCHCH])(cod) + CH3_alone_would_split_1%_of_10_Pa_of_its_reactant_at_equilibrium": {"ωB97M-V": 745, "PBE0-D3(BJ)": 705, "r²SCAN-D4": 610, "ωB97M(2)": 755}}, "species": [{"species": "Ir(EtCp)(cod)", "spin_in_ωB97M-V": "singlet", "spins_relaxed_in_DFT": ["singlet"], "in_PBE0-D3(BJ)": {"ligands": [{"ligand": "EtCp", "count": 1, "distances_Å": {"Ir–C": [2.199, 2.212, 2.224, 2.263, 2.285]}, "summed_bond_order": 1.24, "intrinsic_charge_e": -0.36}, {"ligand": "cod", "count": 1, "distances_Å": {"Ir–C": [2.094, 2.097, 2.103, 2.103]}, "summed_bond_order": 2.26, "intrinsic_charge_e": -0.47}], "centre's_charge_e": {"intrinsic": 0.82, "Bader": 0.56}, "dipole_moment_D": 1.25, "highest_filled_level_eV": -5.56, "orbital_gap_eV": 5.35, "zero_point_energy_kJ_per_mol": 851.4, "entropy_at_298_K_J_per_mol_K": 506, "atoms_Å": "Ir 0.000 0.000 0.000; C 2.863 2.508 0.619; H 3.782 3.001 0.299; H 2.105 2.645 -0.155; H 2.515 3.014 1.521; C 3.102 1.029 0.870; H 3.861 0.906 1.652; H 3.520 0.563 -0.027; C 1.880 0.271 1.270; C 0.764 0.753 1.992; H 0.621 1.766 2.332; C -0.167 -0.323 2.169; H -1.102 -0.261 2.703; C 0.394 -1.500 1.594; H -0.031 -2.490 1.610; C 1.631 -1.114 0.998; H 2.306 -1.766 0.464; C -2.006 0.082 -0.626; H -2.668 -0.291 0.150; C -1.495 1.406 -0.429; H -1.826 1.915 0.475; C -1.143 2.348 -1.556; H -0.628 3.205 -1.115; H -2.048 2.746 -2.033; C -0.220 1.683 -2.574; H 0.444 2.429 -3.017; H -0.791 1.265 -3.407; C 0.612 0.589 -1.924; H 1.685 0.765 -1.952; C 0.207 -0.787 -1.930; H 1.009 -1.521 -1.976; C -1.089 -1.275 -2.532; H -1.205 -2.324 -2.249; H -1.042 -1.256 -3.629; C -2.284 -0.482 -2.011; H -2.541 0.332 -2.693; H -3.166 -1.124 -1.969"}}, {"species": "Ir(cod)", "spin_in_ωB97M-V": "doublet", "spins_relaxed_in_DFT": ["doublet"], "in_PBE0-D3(BJ)": {"ligands": [{"ligand": "cod", "count": 1, "distances_Å": {"Ir–C": [2.07, 2.071, 2.076, 2.076]}, "summed_bond_order": 2.64, "intrinsic_charge_e": -0.36}], "centre's_charge_e": {"intrinsic": 0.36, "Bader": 0.21}, "atoms_Å": "Ir 0.000 0.000 0.000; C 0.192 1.145 1.714; H -0.692 1.752 1.908; C 1.082 1.627 0.702; H 0.813 2.567 0.221; C 2.553 1.288 0.637; H 2.920 1.633 -0.332; H 3.117 1.847 1.394; C 2.853 -0.220 0.781; H 3.769 -0.450 0.233; H 3.060 -0.463 1.826; C 1.726 -1.107 0.283; H 1.967 -1.729 -0.580; C 0.689 -1.591 1.142; H 0.239 -2.546 0.874; C 0.561 -1.226 2.601; H -0.415 -1.584 2.938; H 1.306 -1.759 3.205; C 0.663 0.290 2.877; H 1.694 0.558 3.121; H 0.075 0.526 3.766"}}, {"species": "EtCp", "spin_in_ωB97M-V": "doublet", "in_PBE0-D3(BJ)": {"bond_lengths_Å": {"C–H": [1.08, 1.09, 1.1], "C–C": [1.35, 1.39, 1.4, 1.46, 1.48, 1.52]}, "atoms_Å": "C 0.000 0.000 0.000; H -0.843 0.594 -0.357; H 0.036 -0.917 -0.590; H 0.913 0.562 -0.199; C -0.134 -0.306 1.480; H -0.119 0.625 2.061; H 0.746 -0.861 1.832; C -1.345 -1.070 1.862; C -1.663 -1.466 3.232; H -1.051 -1.243 4.094; C -2.834 -2.144 3.212; H -3.352 -2.575 4.056; C -3.292 -2.197 1.829; H -4.203 -2.675 1.494; C -2.373 -1.539 1.029; H -2.433 -1.409 -0.040"}}, {"species": "Ir(EtCp)", "spin_in_ωB97M-V": "triplet", "spins_relaxed_in_DFT": ["singlet", "triplet", "quintet"], "other_low_spins'_electronic_energies_over_it_kJ_per_mol": {"singlet": {"ωB97M-V": 35.0, "PBE0-D3(BJ)": 27.3, "r²SCAN-D4": 27.6, "ωB97M(2)": 19.5}}, "in_PBE0-D3(BJ)": {"ligands": [{"ligand": "EtCp", "count": 1, "distances_Å": {"Ir–C": [2.066, 2.132, 2.208, 2.296, 2.316]}, "summed_bond_order": 2.13, "intrinsic_charge_e": -0.28}], "centre's_charge_e": {"intrinsic": 0.28, "Bader": 0.1}, "atoms_Å": "Ir 0.000 0.000 0.000; C -0.883 -1.897 3.030; H -1.866 -1.472 3.241; H -0.925 -2.366 2.045; H -0.689 -2.669 3.775; C 0.201 -0.834 3.061; H 1.180 -1.293 2.911; H 0.231 -0.364 4.053; C 0.030 0.249 2.050; C 1.108 1.054 1.486; H 2.160 0.901 1.669; C 0.525 2.109 0.739; H 1.060 2.851 0.168; C -0.889 1.977 0.816; H -1.602 2.597 0.295; C -1.210 0.867 1.631; H -2.201 0.541 1.900"}}, {"species": "cod", "spin_in_ωB97M-V": "singlet", "in_PBE0-D3(BJ)": {"bond_lengths_Å": {"C–H": [1.09, 1.1], "C–C": [1.33, 1.5, 1.53]}, "atoms_Å": "C 0.000 0.000 0.000; H 0.542 -0.604 -0.724; C 0.739 0.800 0.763; H 1.810 0.787 0.573; C 0.301 1.754 1.836; H -0.476 1.320 2.462; H 1.148 1.934 2.502; C -0.153 3.109 1.292; H 0.690 3.571 0.765; H -0.362 3.780 2.135; C -1.325 3.129 0.363; H -1.431 4.064 -0.181; C -2.238 2.197 0.105; H -2.987 2.454 -0.639; C -2.364 0.813 0.674; H -3.401 0.489 0.560; H -2.170 0.803 1.745; C -1.480 -0.214 -0.034; H -1.699 -1.211 0.370; H -1.780 -0.263 -1.087"}}, {"species": "Ir(cyclo[C(CH2)CHCHCHCH])(cod)", "spin_in_ωB97M-V": "doublet", "spins_relaxed_in_DFT": ["doublet"], "in_PBE0-D3(BJ)": {"ligands": [{"ligand": "cyclo[C(CH2)CHCHCHCH]", "count": 1, "distances_Å": {"Ir–C": [2.201, 2.206, 2.209, 2.278, 2.355]}, "summed_bond_order": 1.23, "intrinsic_charge_e": -0.4}, {"ligand": "cod", "count": 1, "distances_Å": {"Ir–C": [2.099, 2.1, 2.102, 2.114]}, "summed_bond_order": 2.24, "intrinsic_charge_e": -0.41}], "centre's_charge_e": {"intrinsic": 0.81, "Bader": 0.56}, "atoms_Å": "Ir 0.000 0.000 0.000; C 2.722 1.380 1.475; H 3.648 1.157 0.965; H 2.582 2.372 1.879; C 1.706 0.420 1.568; C 0.415 0.581 2.163; H 0.053 1.489 2.620; C -0.297 -0.652 2.086; H -1.272 -0.842 2.506; C 0.530 -1.606 1.421; H 0.302 -2.647 1.259; C 1.716 -0.923 1.023; H 2.556 -1.365 0.509; C -1.588 1.297 -0.448; H -2.016 1.723 0.457; C -1.965 -0.052 -0.744; H -2.630 -0.529 -0.028; C -2.103 -0.569 -2.166; H -2.393 0.252 -2.826; H -2.922 -1.289 -2.211; C -0.810 -1.225 -2.646; H -0.843 -2.292 -2.413; H -0.708 -1.152 -3.737; C 0.403 -0.650 -1.955; H 1.271 -1.305 -1.979; C 0.668 0.751 -1.860; H 1.714 1.034 -1.779; C -0.226 1.799 -2.500; H 0.389 2.622 -2.868; H -0.715 1.377 -3.380; C -1.255 2.326 -1.502; H -0.839 3.196 -0.988; H -2.164 2.676 -2.011"}}, {"species": "CH3", "spin_in_ωB97M-V": "doublet", "in_PBE0-D3(BJ)": {"bond_lengths_Å": {"C–H": [1.08]}, "atoms_Å": "C 0.000 0.000 0.000; H 0.208 0.568 0.894; H -0.318 -1.029 0.076; H 0.110 0.460 -0.970"}}, {"species": "IrH(cod)", "spin_in_ωB97M-V": "singlet", "spins_relaxed_in_DFT": ["singlet"], "in_PBE0-D3(BJ)": {"ligands": [{"ligand": "cod", "count": 1, "distances_Å": {"Ir–C": [2.034, 2.036, 2.141, 2.17]}, "summed_bond_order": 2.43, "intrinsic_charge_e": -0.18}, {"ligand": "H", "count": 1, "distances_Å": {"Ir–H": [1.629]}, "summed_bond_order": 0.69, "intrinsic_charge_e": -0.3}], "centre's_charge_e": {"intrinsic": 0.48, "Bader": 0.39}, "atoms_Å": "Ir 0.000 0.000 0.000; C 0.146 1.669 1.334; H -0.861 1.945 1.649; C 0.551 2.098 0.062; H -0.173 2.659 -0.526; C 2.002 2.285 -0.321; H 2.578 2.558 0.565; H 2.091 3.127 -1.008; C 2.596 1.030 -0.979; H 3.683 0.994 -0.830; H 2.439 1.082 -2.059; C 1.957 -0.245 -0.498; H 2.096 -1.083 -1.177; C 1.739 -0.571 0.892; H 1.723 -1.629 1.139; C 2.190 0.334 2.026; H 2.483 -0.278 2.881; H 3.088 0.877 1.722; C 1.086 1.309 2.458; H 0.490 0.844 3.246; H 1.530 2.209 2.899; H -0.247 -1.523 -0.524"}}, {"species": "cyclo[C(CHCH3)CHCHCHCH]", "spin_in_ωB97M-V": "singlet", "in_PBE0-D3(BJ)": {"bond_lengths_Å": {"C–H": [1.08, 1.09], "C–C": [1.34, 1.35, 1.46, 1.48]}, "atoms_Å": "C 0.000 0.000 0.000; H 0.924 0.584 -0.052; H 0.003 -0.569 0.928; H -0.818 0.726 0.040; C -0.133 -0.866 -1.195; H -0.143 -0.359 -2.157; C -0.243 -2.204 -1.204; C -0.375 -3.030 -2.403; H -0.398 -2.643 -3.411; C -0.459 -4.318 -2.015; H -0.565 -5.178 -2.662; C -0.385 -4.376 -0.557; H -0.427 -5.286 0.025; C -0.256 -3.124 -0.069; H -0.177 -2.843 0.970"}}], "relaxed_again_in_plane_waves": {"method": "From the same search, relaxed in rev-vdW-DF2 with the spin held, and with vibrations by finite differences. Its entropy is harmonic, at 1 bar, with softer modes raised to 50 cm⁻¹.", "species": [{"species": "Ir(EtCp)(cod)", "in_rev-vdW-DF2": {"spin": "singlet", "entropy_at_298_K_J_per_mol_K": 518, "wavenumbers_cm⁻¹_(imaginary_as_negative)": "23 59 84 111 146 164 170 224 240 252 271 297 320 326 360 395 411 421 489 507 531 574 581 607 625 681 693 765 766 774 794 802 815 821 827 845 862 868 886 894 902 957 967 970 988 993 996 1002 1027 1035 1045 1060 1061 1072 1137 1152 1162 1185 1186 1213 1217 1226 1248 1278 1281 1302 1307 1307 1336 1338 1345 1349 1362 1378 1391 1408 1426 1428 1432 1442 1444 1456 1466 1469 2888 2888 2911 2938 2945 2946 2946 2949 2951 2970 2977 2986 2988 3001 3011 3011 3018 3119 3127 3144 3155"}}]}, "notes_on_the_results": {"doubts": ["The energy of Ir(EtCp)(cod) → Ir(cod) + EtCp by ωB97M(2) lies 35 kJ/mol outside the other functionals' 470 to 504 (all electronic). Either side may be wrong."]}, "run_times": ["search over shapes, conformers and spins, with the learned potential OrbMol-v2, 2 runs (33 to 37 atoms): 145 to 237 s each on 16 vCPUs (Intel Xeon).", "rev-vdW-DF2 relaxations and vibrations in plane waves, in the DFT code (37 atoms): 2,613 s on 16 vCPUs (AMD EPYC).", "single points in four functionals in plane waves, in the DFT code, 4 runs (33 to 37 atoms): 100 to 166 s each on 16 vCPUs (AMD EPYC).", "PBE0-D3(BJ) relaxations and vibrations, in the DFT code, 2 runs (33 to 37 atoms): 819 to 832 s each on 16 vCPUs (AMD EPYC).", "single points in four functionals, with PBE0's charges and bond orders, in the DFT code, 3 runs (33 to 37 atoms): 227 to 318 s each on 16 vCPUs (AMD EPYC).", "survey of the ways to fall apart, with the learned potential OrbMol-v2 (37 atoms): 98 s on 16 vCPUs (AMD EPYC).", "PBE0 single points without and with spin–orbit coupling, in the DFT code, 3 runs (33 to 37 atoms): 30 to 189 s each on 16 vCPUs (AMD EPYC).", "CCSD(T) in a triple-zeta basis, and MP2 in a quadruple-zeta one, in the DFT code, 4 runs (21 to 37 atoms): 29 to 261 s each on one H200.", "search over shapes, conformers and spins, with the learned potential OrbMol-v2, 7 runs (4 to 22 atoms): 16 to 269 s each on 4 vCPUs (AMD EPYC).", "PBE0-D3(BJ) relaxations and vibrations, in the DFT code, 5 runs (16 to 22 atoms): 38 to 1,252 s each on 8 vCPUs (AMD EPYC).", "single points in four functionals, with PBE0's charges and bond orders, in the DFT code, 6 runs (16 to 22 atoms): 60 to 893 s each on 8 vCPUs (AMD EPYC).", "PBE0 single points without and with spin–orbit coupling, in the DFT code, 4 runs (17 to 22 atoms): 6 to 117 s each on 8 vCPUs (AMD EPYC).", "single points in four functionals in plane waves, in the DFT code, 7 runs (4 to 22 atoms): 67 to 198 s each on 8 vCPUs (AMD EPYC).", "PBE0 single points without and with spin–orbit coupling, in the DFT code, 3 runs (4 to 16 atoms): 3 to 35 s each on 4 vCPUs (AMD EPYC).", "CCSD(T) in a triple-zeta basis, and MP2 in a quadruple-zeta one, in the DFT code, 3 runs (15 to 20 atoms): 42 to 427 s each on 16 vCPUs (AMD EPYC).", "CCSD(T) in a triple-zeta basis, and MP2 in a quadruple-zeta one, in the DFT code, in which at least one calculation stopped for want of memory (17 atoms): 500 s on 32 vCPUs (AMD EPYC).", "CCSD(T) in a triple-zeta basis, and MP2 in a quadruple-zeta one, in the DFT code (17 atoms): 2,277 s on 60 vCPUs (Intel Xeon).", "PBE0-D3(BJ) relaxations and vibrations, in the DFT code, 2 runs (4 to 15 atoms): 8 to 44 s each on 4 vCPUs (AMD EPYC).", "single points in four functionals, with PBE0's charges and bond orders, in the DFT code, 2 runs (4 to 15 atoms): 8 to 56 s each on 4 vCPUs (AMD EPYC).", "CCSD(T) in a triple-zeta basis, and MP2 in a quadruple-zeta one, in the DFT code (4 atoms): 4 s on 4 vCPUs (AMD EPYC).", "search for a saddle point, with the learned potential OrbMol-v2, 2 runs (37 atoms): 638 to 947 s each on 16 vCPUs (AMD EPYC, Intel Xeon).", "PBE0-D3(BJ) saddle search and vibrations, in the DFT code (37 atoms): 1,392 s on 16 vCPUs (AMD EPYC)."]}